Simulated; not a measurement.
{"formula": "Ba3Sc2S6", "space_group": "I4/mmm", "property": "electronic permittivity and Born charges", "method": {"name": "HSE06 perturbation theory, with the ions held, on the structure from r²SCAN+rVV10", "program": "dft", "known_error": "In our tests of HSE06 on 19 crystals without moments, the electronic permittivity was typically 2% from the measured one, and at worst 35% too low."}, "notes": ["The indices and the reflectance, at normal incidence, hold well below the gap and above the vibrations, and the polarisability is by Clausius and Mossotti's relation. A single permittivity is a mean over directions, and the single index and the reflectance follow from the mean electronic permittivity. The principal indices are listed lowest first, and the birefringence is their spread.", "Tensors have x along a and y in the plane of a and b, and a Born tensor is that of the atom at its site's listed position, with a row for each direction of the field. An element's sites are numbered in the structure's order.", "The structure's stability wasn't tested in HSE06.", "The remaining notes are on the crystal's structure and ground state.", "The gap in r²SCAN+rVV10 is typically 20 to 30% too narrow, by our tests."], "caution": "Some of these results are doubtful; see the notes after them.", "structure": {"cell": {"a": 4.927, "c": 24.814}, "sites": [["Ba", "2a", 0, 0, 0], ["Ba", "4e", 0, 0, 0.1758], ["Sc", "4e", 0, 0, 0.3971], ["S", "4e", 0, 0, 0.301], ["S", "8g", 0, 0.5, 0.0826]], "relaxed_in": "r²SCAN+rVV10", "starting_structure": "a calculated one from the Alexandria database"}, "values": {"electronic_permittivity": 5.01, "refractive_index": 2.24, "principal_refractive_indices": [2.153, 2.279, 2.279], "birefringence": 0.126, "reflectance_below_the_gap": 0.146, "electronic_polarisability_Å3_per_formula_unit": 41.1, "electronic_permittivity_tensor": [[5.19, 0, 0], [0, 5.19, 0], [0, 0, 4.63]], "born_charges_e": [{"site": "Ba1", "mean": 2.77, "tensor": [[2.35, 0, 0], [0, 2.35, 0], [0, 0, 3.61]]}, {"site": "Ba2", "mean": 2.6, "tensor": [[2.55, 0, 0], [0, 2.55, 0], [0, 0, 2.71]]}, {"site": "Sc", "mean": 3.56, "tensor": [[4.26, 0, 0], [0, 4.26, 0], [0, 0, 2.17]]}, {"site": "S1", "mean": -2.25, "tensor": [[-1.82, 0, 0], [0, -1.82, 0], [0, 0, -3.11]]}, {"site": "S2", "mean": -2.65, "tensor": [[-3.92, 0, 0], [0, -2.24, 0], [0, 0, -1.78]]}]}, "ground_state": {"method": "r²SCAN+rVV10", "program": "dft", "energy_above_hull_meV_per_atom": 55, "magnetic_order": "none"}, "notes_on_the_results": {"notes": ["Those differ slightly, which adds to the error of any difference between the runs, and can by itself fail a check.", "The field's k-mesh was a little too coarse. So HSE06's response is corrected by two thirds of the change that r²SCAN shows from that mesh to a converged one, since HSE06's electronic permittivity changed by about that share in our tests. Uncorrected, the mean electronic permittivity is 4.94.", "Where the gap without exact exchange is narrow or closed, as it is here, HSE06's electronic permittivity can be far off.", "The remaining notes are on the crystal's structure and ground state.", "The crystal lies 55 meV per atom above another structure of this formula, one from our own calculations in space group R-3c."]}, "run_times": {"this_property": ["HSE06 single point (11 atoms, 25 k-points): 11 s on 16 vCPUs (AMD EPYC).", "HSE06 DFPT permittivity and Born charges with their ground state (11 atoms, 25 k-points): 6.0 min on 32 vCPUs (AMD EPYC).", "r²SCAN DFPT permittivity and Born charges with their ground state (11 atoms, 25 k-points): 86 s on 4 vCPUs (AMD EPYC).", "r²SCAN DFPT permittivity and Born charges with their ground state (11 atoms, 100 k-points, further k-points of its own for the field's response): 26 s on 16 vCPUs (AMD EPYC).", "Together these used 3.5 vCPU-hours."]}}